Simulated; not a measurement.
{"conductor": "RuAl (CsCl type)", "grain_boundary": "asymmetric 90.0° tilt boundary about [110], (-1 1 0)/(0 0 -1)", "series": ["Asymmetric tilt boundaries about [110] in RuAl (CsCl type)", "The asymmetric 90.0° tilt boundary about [110], (-1 1 0)/(0 0 -1) in cubic conductors"], "method_of_the_energies": "Plane-wave PAW DFT in our DFT code, at 0 K, without vibrations or spin–orbit coupling. The periodic cell has 336 atoms, and two boundaries about 26 Å apart, which an inversion makes alike. r²SCAN relaxed its atoms (to 0.015 eV/Å, on a coarser mesh, and without the program's test for saddles) and its third vector. The energies are single points on a mesh of 22 k-points in the whole zone, in a single layer along the normal, with a Gaussian smearing of 0.15 eV extrapolated to none, and with the search for lower electronic states on. Those in PBEsol and RPBE are on r²SCAN's structures, scaled evenly to each method's own bulk volume. The plane waves fade out smoothly around 450 eV in r²SCAN, 450 eV in PBEsol and 450 eV in RPBE. The boundary's energy is the excess over the perfect crystal, strained as each grain is, on the same k-points in the plane, so that much of their error cancels.", "method_of_the_resistance": "Landauer transmission at zero bias between two semi-infinite perfect crystals, from plane-wave PAW DFT in our DFT code, in r²SCAN, PBEsol and LAK (the meta-GGA of Lebeda, Aschebrock and Kümmel), all on one structure. The junction's potential comes from a slab of 371 atoms, with about 15 Å or more of each crystal, k-points that span 38 Å or more, a Gaussian smearing of 0.1 eV and no search for lower electronic states. Each crystal's potential comes from a bulk run of its own. The plane waves fade out smoothly around 450 eV in r²SCAN, 360 eV in PBEsol and 570 eV in LAK. The conductance per area, G, is averaged over the electrons' energies at 300 K, with the atoms at rest, and is summed over 68 inequivalent k-points in r²SCAN, on a fixed mesh of 22×6. With G₁ and G₂ the perfect crystals' ballistic conductances, the specific resistance is 1/G − (1/G₁ + 1/G₂)/2, a formula that takes the arriving electrons' directions to be randomised. 1 fΩ m² is 10⁻¹⁵ Ω m². The junction is one boundary of the periodic cell, cut midway to the next on each side, and not relaxed again. The program's second, refined self-consistent run was left out.", "structure_found_by": "Learned potentials only proposed the structures. 4 independent searches, and one more from their best, made 15,779 trials on the learned NEP89 and PET-MAD-XS, many with annealing, that varied the grains' slide and the boundary's number of atoms, and exchanged unlike atoms, at the crystal's own composition. The learned PET-MAD ranked the best, and another learned potential annealed the lowest again. r²SCAN relaxed 14 candidates, and this is the lowest that ended soundly, as the relaxation's mesh ranked them. No larger repeat was tried, and the search kept the boundary to a layer about 10 Å thick.", "tests": "These tests began from our usual meshes, which have a single layer of k-points along the normal. We tested one randomly drawn high-angle boundary in each of nine conductors, in r²SCAN. Grains about 1.7 times as thick changed the energy by at most 3%. Outside MoSi2, they changed the resistance by 4% in Cu and by under 2% in the rest. In six, 18 Å of each crystal in place of 11, and a finer sum over k-points, each changed the resistance by under 1%. MoSi2's changed by 7% with a longer slab and by 2% with a finer sum. Searches twice as long, from other seeds, changed the energy by at most 1.9% for eight boundaries in elemental metals and eight in compounds, but two of their resistances by 5 and 9%. For one boundary each in CoAl, RhAl, IrAl, NiSi and NiSi2, 22 Å of each crystal in place of 15 changed the resistance by at most 0.4%, though a crystal's potential had strayed by up to 0.5 eV. On 15 ordered grain boundaries in 11 conductors, 25 Å of each crystal in the slab changed the resistance by at most 0.5%. As a second code, SIESTA with TBtrans repeated 21 of our smaller general boundaries and faults in PBEsol, on the same structures and by the same formula. Of those, 9 had guests, and all were drawn at random. Our DFT code's whole resistance differed from SIESTA's by a median 0.9%, and by at most 19%.", "lab_check": "We found no usable measurement of the resistance of a boundary or fault in such a compound. On elemental metals' clean boundaries this method missed its lab check, as in earlier studies, since real polycrystals resisted up to several times as much. These energies haven't been compared with measurements.", "geometry": {"chosen": "As one of a series of tilts about [110], with unlike planes on the two sides.", "lower grain": {"plane": "(-1 1 0)", "along_x": "[-1 -1 0]"}, "upper grain": {"plane": "(0 0 -1)", "along_x": "[-1 -1 0]"}, "disorientation_deg": 62.8, "that_smallest_equivalent_rotation's_axis_from_the_boundary's_normal_deg": 47, "within_Brandon's_limit_of": "Σ17, at 3.4° from it", "largest_strain_of_either_grain_in_the_plane_percent": 0.51, "r²SCAN_lattice_constants_A": [2.983, 2.983, 2.983]}, "doubts": ["Some of these results are doubtful; see the notes after them."], "energy_J_m2": {"r²SCAN": 1.55, "PBEsol": 1.57, "RPBE": 1.41}, "resistance": {"r²SCAN": {"specific_resistance_fOhm_m2": 1.93, "conductance_per_fOhm_m2": 0.3721, "perfect_crystal's_ballistic_conductance_per_fOhm_m2": {"lower grain": 1.37, "upper grain": 1.26}, "percent_of_channels_reflected": {"lower grain": 72.8, "upper grain": 70.5}, "percent_that_must_reflect_for_want_of_a_channel_at_the_same_wavevector_of_this_cell": {"lower grain": 14.0, "upper grain": 7.0}, "change_in_the_resistance_on_every_other_k_point_percent": 1.4}, "PBEsol": {"specific_resistance_fOhm_m2": 1.87, "conductance_per_fOhm_m2": 0.3802, "perfect_crystal's_ballistic_conductance_per_fOhm_m2": {"lower grain": 1.36, "upper grain": 1.27}, "percent_of_channels_reflected": {"lower grain": 72.1, "upper grain": 70.1}, "percent_that_must_reflect_for_want_of_a_channel_at_the_same_wavevector_of_this_cell": {"lower grain": 14.0, "upper grain": 7.0}, "change_in_the_resistance_on_every_other_k_point_percent": 3.4}, "LAK": {"specific_resistance_fOhm_m2": 2.0, "conductance_per_fOhm_m2": 0.3606, "perfect_crystal's_ballistic_conductance_per_fOhm_m2": {"lower grain": 1.35, "upper grain": 1.25}, "percent_of_channels_reflected": {"lower grain": 73.3, "upper grain": 71.2}, "percent_that_must_reflect_for_want_of_a_channel_at_the_same_wavevector_of_this_cell": {"lower grain": 13.0, "upper grain": 6.0}, "change_in_the_resistance_on_every_other_k_point_percent": 0.2}}, "its_range_across_methods_as_percent_of_their_mean": 6.9, "resistivity_that_one_such_boundary_across_a_line_every_10_nm_would_add_uOhm_cm": {"r²SCAN": 19.3, "PBEsol": 18.7, "LAK": 20.0}, "resistance_over_that_of_a_wall_that_scatters_every_electron_at_random": {"r²SCAN": 2.5, "PBEsol": 2.5, "LAK": 2.6}, "copper_by_the_same_methods": {"of": "the same boundary", "specific_resistance_fOhm_m2": {"r²SCAN": 0.169, "PBEsol": 0.168, "LAK": 0.173}, "this_one's_over_that": {"r²SCAN": 11, "PBEsol": 11, "LAK": 12}}, "another_form_of_this_boundary": {"about": "In r²SCAN, the next form, as the relaxation's mesh ranked them.", "energy_J_m2": 1.6, "specific_resistance_fOhm_m2": 2.13}, "the_boundary": {"about": "In r²SCAN, against the perfect crystal with as many atoms. An atom is disturbed if its dozen or so nearest neighbours lie, as a root mean square, over 0.26 Å from their places on either side, where one of the wrong element counts as missing.", "repeat's_area_A2": 88.5, "excess_volume_A3_per_A2": 0.33, "disturbed_atoms_per_nm2": 41.8, "thickness_of_their_layer_A": 7.3, "change_in_pairs_within_2.78_A_per_nm2": {"Al–Al": 2.3, "Al–Ru": -50.8, "Ru–Ru": 15.8}, "shortest_distances_A": {"Al–Al": {"here": 2.67, "in_the_bulk": 2.98}, "Al–Ru": {"here": 2.37, "in_the_bulk": 2.58}, "Ru–Ru": {"here": 2.38, "in_the_bulk": 2.98}}, "roomiest_hole's_distance_to_its_atoms_A": {"here": 2.15, "in_the_bulk": 1.67}}, "structure": {"repeat_in_the_plane_A": [[4.2186, 0.0, 0.0], [0.0, 20.9872, 0.0]], "lower_crystal": {"fills_the_heights_below_A": 0.0, "vectors_A": [[0.0, 2.9982, 0.0], [-4.2186, 0.0, 0.0], [2.1093, 0.0, 2.1049]], "atoms_A": [["Ru", 1.055, 14.991, 1.052], ["Al", -1.055, 16.49, 1.052]]}, "atoms_between_A": [["Ru", 1.055, 14.97, 1.035], ["Ru", 1.054, 3.012, 1.044], ["Ru", 1.055, 17.976, 1.045], ["Ru", 1.055, 11.979, 1.047], ["Ru", 1.055, 0.004, 1.047], ["Al", 3.164, 16.47, 1.048], ["Al", 3.165, 13.469, 1.05], ["Al", 3.164, 1.508, 1.051], ["Al", 3.164, 19.486, 1.054], ["Ru", 1.054, 6.017, 1.058], ["Al", 3.163, 4.517, 1.06], ["Ru", 1.055, 9.003, 1.062], ["Al", 3.164, 10.492, 1.067], ["Al", 3.164, 7.513, 1.073], ["Al", 1.055, 16.459, 3.133], ["Al", 1.055, 19.486, 3.133], ["Al", 1.055, 1.524, 3.137], ["Al", 1.055, 13.473, 3.141], ["Al", 1.055, 4.514, 3.145], ["Ru", 3.164, 17.972, 3.147], ["Ru", 3.164, 14.964, 3.148], ["Ru", 3.164, 0.012, 3.151], ["Ru", 3.164, 3.022, 3.153], ["Ru", 3.165, 11.98, 3.175], ["Al", 1.055, 10.489, 3.177], ["Ru", 3.164, 6.012, 3.178], ["Al", 1.055, 7.509, 3.179], ["Ru", 3.164, 8.999, 3.192], ["Ru", 1.055, 17.962, 5.213], ["Ru", 1.055, 0.024, 5.216], ["Al", 3.164, 19.486, 5.229], ["Ru", 1.055, 14.955, 5.244], ["Al", 3.164, 16.432, 5.246], ["Ru", 1.054, 3.033, 5.247], ["Al", 3.164, 1.554, 5.248], ["Ru", 1.055, 5.988, 5.266], ["Ru", 1.055, 12.002, 5.267], ["Al", 3.164, 13.478, 5.295], ["Ru", 1.055, 8.996, 5.296], ["Al", 3.164, 4.511, 5.296], ["Al", 3.164, 7.497, 5.325], ["Al", 3.164, 10.496, 5.324], ["Al", 1.055, 19.487, 7.245], ["Ru", 3.164, 17.939, 7.292], ["Ru", 3.164, 0.048, 7.292], ["Al", 1.055, 16.398, 7.314], ["Al", 1.055, 1.589, 7.316], ["Al", 1.054, 7.421, 7.33], ["Al", 1.055, 10.569, 7.33], ["Al", 1.055, 13.493, 7.404], ["Al", 1.055, 4.497, 7.405], ["Ru", 3.164, 14.959, 7.418], ["Ru", 3.164, 3.029, 7.419], ["Ru", 3.163, 5.975, 7.451], ["Ru", 3.164, 12.015, 7.451], ["Ru", 3.163, 8.995, 7.479], ["Al", 3.165, 19.488, 9.253], ["Ru", 1.055, 17.933, 9.28], ["Ru", 1.055, 0.054, 9.281], ["Ru", 1.055, 8.995, 9.379], ["Al", 3.164, 1.543, 9.513], ["Al", 3.165, 16.445, 9.513], ["Al", 3.164, 7.469, 9.531], ["Al", 3.164, 10.52, 9.532], ["Ru", 1.055, 14.954, 9.565], ["Ru", 1.055, 3.034, 9.565], ["Ru", 1.055, 11.952, 9.588], ["Ru", 1.055, 6.037, 9.588], ["Al", 3.165, 13.486, 9.632], ["Al", 3.164, 4.504, 9.632], ["Al", 1.055, 19.487, 11.126], ["Ru", 3.164, 18.153, 11.435], ["Ru", 3.165, 20.822, 11.436], ["Al", 1.055, 16.671, 11.445], ["Al", 1.055, 1.317, 11.446], ["Ru", 1.056, 7.806, 11.541], ["Ru", 1.056, 10.183, 11.541], ["Al", 1.056, 13.459, 11.622], ["Al", 1.055, 4.531, 11.622], ["Ru", 3.166, 11.74, 11.777], ["Ru", 3.164, 6.25, 11.777], ["Ru", 3.164, 2.9, 11.922], ["Ru", 3.165, 15.089, 11.922], ["Al", 3.164, 8.996, 13.106], ["Ru", 1.056, 19.486, 13.518], ["Al", 3.164, 17.29, 13.64], ["Al", 3.161, 0.701, 13.64], ["Al", 1.054, 6.596, 13.642], ["Al", 1.055, 11.393, 13.642], ["Al", 3.163, 4.688, 13.722], ["Al", 3.165, 13.302, 13.723], ["Al", 1.055, 15.295, 13.739], ["Al", 1.054, 2.694, 13.739], ["Ru", 1.054, 8.995, 14.55], ["Ru", 3.163, 6.877, 14.925], ["Ru", 3.165, 11.114, 14.926], ["Ru", 3.164, 19.489, 15.019], ["Ru", 1.053, 0.517, 15.101], ["Ru", 1.055, 17.473, 15.102], ["Ru", 3.164, 2.656, 15.113], ["Ru", 3.164, 15.334, 15.113], ["Ru", 1.054, 4.728, 15.175], ["Ru", 1.055, 13.262, 15.176], ["Al", 3.163, 8.996, 16.325], ["Al", 1.054, 6.956, 16.442], ["Al", 1.055, 11.034, 16.442], ["Al", 3.164, 13.175, 16.584], ["Al", 3.163, 4.815, 16.584], ["Al", 3.163, 0.585, 16.615], ["Al", 3.164, 17.404, 16.616], ["Al", 1.054, 15.331, 16.639], ["Al", 1.054, 2.658, 16.639], ["Al", 1.055, 19.488, 16.65], ["Ru", 1.054, 8.995, 17.922], ["Ru", 3.164, 6.939, 17.959], ["Ru", 3.163, 11.052, 17.961], ["Ru", 1.053, 4.824, 18.06], ["Ru", 1.055, 13.165, 18.061], ["Ru", 3.164, 19.488, 18.077], ["Ru", 3.164, 2.71, 18.09], ["Ru", 3.163, 15.279, 18.091], ["Ru", 1.054, 0.596, 18.099], ["Ru", 1.054, 17.392, 18.099], ["Al", 3.163, 8.996, 19.473], ["Al", 1.055, 6.922, 19.485], ["Al", 1.053, 11.069, 19.487], ["Al", 3.163, 4.829, 19.526], ["Al", 3.164, 13.161, 19.527], ["Al", 1.054, 2.714, 19.563], ["Al", 1.054, 15.274, 19.563], ["Al", 3.164, 17.379, 19.576], ["Al", 3.163, 0.609, 19.576], ["Al", 1.054, 19.487, 19.589], ["Ru", 1.054, 8.995, 20.981], ["Ru", 3.164, 6.913, 20.999], ["Ru", 3.163, 11.078, 21.0], ["Ru", 1.054, 4.821, 21.024], ["Ru", 1.054, 13.171, 21.025], ["Ru", 3.163, 2.715, 21.051], ["Ru", 3.164, 15.273, 21.053], ["Ru", 1.054, 0.607, 21.061], ["Ru", 3.164, 19.486, 21.061], ["Ru", 1.054, 17.379, 21.063], ["Al", 3.163, 8.997, 22.499], ["Al", 1.055, 6.91, 22.505], ["Al", 1.054, 11.083, 22.505], ["Al", 3.164, 4.815, 22.52], ["Al", 3.163, 13.176, 22.523], ["Al", 1.054, 2.71, 22.533], ["Al", 1.054, 15.278, 22.538], ["Al", 3.163, 0.602, 22.545], ["Al", 3.164, 17.382, 22.548], ["Al", 1.054, 19.485, 22.549], ["Ru", 1.054, 8.998, 23.999], ["Ru", 3.164, 6.904, 24.003], ["Ru", 3.163, 11.092, 24.006], ["Ru", 1.054, 4.805, 24.011], ["Ru", 1.054, 13.185, 24.017], ["Ru", 3.163, 2.704, 24.023], ["Ru", 3.163, 15.282, 24.03], ["Ru", 1.054, 0.602, 24.036], ["Ru", 1.054, 17.381, 24.041], ["Ru", 3.163, 19.485, 24.042], ["Al", 3.163, 8.999, 25.499], ["Al", 1.054, 6.902, 25.501], ["Al", 1.054, 11.095, 25.505], ["Al", 3.164, 4.803, 25.506], ["Al", 3.163, 13.192, 25.517], ["Al", 1.054, 2.698, 25.517], ["Al", 3.163, 0.594, 25.528], ["Al", 1.054, 15.289, 25.528], ["Al", 1.054, 19.481, 25.532], ["Al", 3.164, 17.385, 25.534]], "upper_crystal": {"fills_the_heights_above_A": 26.264, "vectors_A": [[-2.1093, -2.0987, 0.0], [2.1093, -2.0987, 0.0], [0.0, 0.0, 2.9896]], "atoms_A": [["Ru", 5.273, 13.192, 27.011], ["Al", 3.163, 13.192, 25.517]]}}, "notes_on_the_results": {"doubts": ["Moments lower the cell by 0.10 eV in r²SCAN (with up to 0.7 μB). Not every method gains by them, so they may be a functional's error. The energy takes that state, unrelaxed, but the structure and the resistance are those of the higher state without spin."]}, "run_times": ["r²SCAN relaxation of the bulk, in our DFT code (2 atoms): 8 s on 16 vCPUs (AMD EPYC).", "r²SCAN relaxation of the two strained crystals, in our DFT code (2 atoms): 13 s on one H100.", "search for the boundary's low forms, on the learned potentials NEP89, PET-MAD-XS and PET-MAD, 5 runs: 9,896 to 9,964 s each on 32 vCPUs (AMD EPYC, Intel Xeon).", "anneals by molecular dynamics, and relaxations with a learned potential, and not DFT, 3 runs (322 to 340 atoms): 585 to 614 s each on one shared H100.", "r²SCAN relaxation of a form of the boundary, in our DFT code, 14 runs (322 to 340 atoms): 17 to 40 s each on one H100.", "r²SCAN single points of the grains' perfect crystals, in our DFT code (2 atoms): 16 s on one H100.", "r²SCAN single point of the bicrystal, in our DFT code, 2 runs (336 atoms): 97 to 160 s each on one H100.", "r²SCAN single points of the grains' perfect crystals, in our DFT code (2 atoms): 38 s on 16 vCPUs (Intel Xeon 6975P-C).", "PBEsol relaxation of the bulk, in our DFT code (2 atoms): 6 s on 16 vCPUs (AMD EPYC).", "PBEsol single point of the bicrystal, in our DFT code (336 atoms): 60 s on one H100.", "PBEsol single points of the grains' perfect crystals, in our DFT code (2 atoms): 38 s on 16 vCPUs (Intel Xeon).", "RPBE relaxation of the bulk, in our DFT code (2 atoms): 6 s on 16 vCPUs (AMD EPYC).", "RPBE single point of the bicrystal, in our DFT code (336 atoms): 198 s on one H100.", "RPBE single points of the grains' perfect crystals, in our DFT code (2 atoms): 33 s on 16 vCPUs (Intel Xeon).", "r²SCAN transmission in our DFT code, 2 runs (371 atoms): 178 to 198 s each on one H100.", "PBEsol transmission in our DFT code (371 atoms): 168 s on one H100.", "LAK transmission in our DFT code (371 atoms): 235 s on one H100."]}